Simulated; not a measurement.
{"material": "amorphous AlTaO₄ on 4H-SiC", "family": "amorphous insulators on GaN and silicon carbide", "design": {"channel": "4H-SiC", "host": "Al", "guest": "Ta", "share": 0.5, "nitrogen": 0}, "what": "one periodic stack of amorphous AlTaO₄ and 4H-SiC(0001), with two interfaces", "formula": "Al17Ta17C120H24O80Si120", "method": "Quenched from the melt with the learned potential PET-MAD, and partly relaxed in r²SCAN with the channel's inner planes held. The barriers use this stack's line-up, HSE06 edges for the channel, and dielectric-dependent PBE0 edges for the vibrating glass. The channel is two mirrored halves, whose backs are capped with hydrogen and face each other across a gap.", "check_against_measurements": {"summary": "Barriers for holes were compared with 18 photoemission values from three groups, mostly of simple oxides on GaN. A change of insulator within one group's values was 0.63 eV off, against 1.03 eV for predicting no change, but among the metal oxides alone it was hardly better than predicting no change. Barriers for electrons failed the same check (1.6 eV off, no better than no change), and oxynitrides, the interface's own dipole and the other properties are unchecked.", "properties": {"barrier for holes": {"bar": "missed, with an error in a change of 0.63 eV, where 0.5 was allowed and predicting no change gives 1.03", "least_change_taken_as_resolved": "0.65 eV"}}, "failed": {"barrier for electrons": "an error in a change of 1.63 eV, against a bar of 0.50 and 1.60 for predicting no change"}}, "known_limit": "Against 12 measured cases on GaN and SiC, ten of this method's conduction edges were within about 0.8 eV, as often high as low. MgO's was about 3 eV too low, and that of an oxide of Al and Ti 1.5 eV too high. So a change in the barrier for electrons between insulators was no better than predicting none.", "caveats": ["By our own rule, a cell is partly crystallised if its cations' strongest Bragg peak is over half a perfect crystal's. Glassy ones have 0.15 to 0.4 of it, and some lie between.", "The hybrid's gaps of these glasses can miss those of real films by about 2 eV either way. Silica's is 9.9 eV against a measured 8.9 (Afanas'ev and Stesmans, 2000), and MgO's barriers on GaN are 2.3 eV for holes and 0.1 for electrons, against a measured 1.2 and 2.8 (Supardan and colleagues, 2019)."], "against_photoemission": "This very pair wasn't compared. In the check's Al₂O₃ on 4H-SiC, the insulator's conduction edge over the channel's valence edge is 0.82 eV below one group's measured value, and the barrier for holes is 0.71 eV above one group's measured value. In the check's Al₂Hf₂O₇ on 4H-SiC, the insulator's conduction edge over the channel's valence edge is 0.24 eV below one group's measured value, and the barrier for holes is 1.01 eV above one group's measured value. This design may miss by another amount.", "quench_ps": 13.8, "partly_crystallised": false, "strongest_bragg_peak_of_the_cations": 0.293, "barriers_ev": {"electrons": 0.283, "holes": 2.942}, "r2scan_gap_at_one_k_point_ev": 2.004, "largest_force_left_ev_angstrom": 0.108, "structure_from_learned_potential": {"lattice_angstrom": [[9.228, 5.328, 0.0], [-9.228, 5.328, 0.0], [0.0, 0.0, 45.181]], "sites_fractional": [["Si", 0.0023, 0.5027, 0.6065], ["Si", 0.1668, 0.8364, 0.6056], ["Si", 0.9988, 0.0039, 0.6073], ["Si", 0.1674, 0.3402, 0.6064], ["Si", 0.3347, 0.6713, 0.6035], ["Si", 0.3332, 0.1697, 0.6045], ["Si", 0.5013, 0.4984, 0.6061], ["Si", 0.6613, 0.8301, 0.6083], ["Si", 0.493, 0.9977, 0.6093], ["Si", 0.6653, 0.333, 0.6081], ["Si", 0.8313, 0.6697, 0.608], ["Si", 0.8341, 0.1763, 0.6074], ["C", 0.1651, 0.6692, 0.5918], ["C", 0.3324, 0.0021, 0.592], ["C", 0.1659, 0.1709, 0.5927], ["C", 0.3365, 0.5025, 0.5923], ["C", 0.5013, 0.838, 0.5927], ["C", 0.5013, 0.3337, 0.5925], ["C", 0.6652, 0.6667, 0.5924], ["C", 0.8305, 0.0027, 0.5951], ["C", 0.6619, 0.1658, 0.5941], ["C", 0.8326, 0.5007, 0.5944], ["C", 0.9984, 0.8354, 0.5932], ["C", 0.0013, 0.3374, 0.5918], ["Si", 0.1658, 0.667, 0.5504], ["Si", 0.3335, 0.0002, 0.5507], ["Si", 0.1661, 0.1672, 0.5509], ["Si", 0.3343, 0.5003, 0.5506], ["Si", 0.501, 0.835, 0.551], ["Si", 0.5008, 0.3334, 0.5506], ["Si", 0.6663, 0.6668, 0.551], ["Si", 0.8325, 0.0003, 0.5519], ["Si", 0.6653, 0.1661, 0.5517], ["Si", 0.833, 0.4999, 0.5516], ["Si", 0.9993, 0.8335, 0.5512], ["Si", 0.0001, 0.3339, 0.5507], ["C", 0.1667, 0.5, 0.537], ["C", 0.3333, 0.8333, 0.537], ["C", 0.1667, 1.0, 0.537], ["C", 0.3333, 0.3333, 0.537], ["C", 0.5, 0.6667, 0.537], ["C", 0.5, 0.1667, 0.537], ["C", 0.6667, 0.5, 0.537], ["C", 0.8333, 0.8333, 0.537], ["C", 0.6667, 1.0, 0.537], ["C", 0.8333, 0.3333, 0.537], ["C", 0.0, 0.6667, 0.537], ["C", 0.0, 0.1667, 0.537], ["Si", 0.1667, 0.5, 0.4951], ["Si", 0.3333, 0.8333, 0.4951], ["Si", 0.1667, 1.0, 0.4951], ["Si", 0.3333, 0.3333, 0.4951], ["Si", 0.5, 0.6667, 0.4951], ["Si", 0.5, 0.1667, 0.4951], ["Si", 0.6667, 0.5, 0.4951], ["Si", 0.8333, 0.8333, 0.4951], ["Si", 0.6667, 1.0, 0.4951], ["Si", 0.8333, 0.3333, 0.4951], ["Si", 0.0, 0.6667, 0.4951], ["Si", 0.0, 0.1667, 0.4951], ["C", 0.1667, 0.6667, 0.4811], ["C", 0.3333, 0.0, 0.4811], ["C", 0.1667, 0.1667, 0.4811], ["C", 0.3333, 0.5, 0.4811], ["C", 0.5, 0.8333, 0.4811], ["C", 0.5, 0.3333, 0.4811], ["C", 0.6667, 0.6667, 0.4811], ["C", 0.8333, 0.0, 0.4811], ["C", 0.6667, 0.1667, 0.4811], ["C", 0.8333, 0.5, 0.4811], ["C", 0.0, 0.8333, 0.4811], ["C", 0.0, 0.3333, 0.4811], ["Si", 0.1667, 0.6667, 0.4393], ["Si", 0.3333, 0.0, 0.4393], ["Si", 0.1667, 0.1667, 0.4393], ["Si", 0.3333, 0.5, 0.4393], ["Si", 0.5, 0.8333, 0.4393], ["Si", 0.5, 0.3333, 0.4393], ["Si", 0.6667, 0.6667, 0.4393], ["Si", 0.8333, 0.0, 0.4393], ["Si", 0.6667, 0.1667, 0.4393], ["Si", 0.8333, 0.5, 0.4393], ["Si", 0.0, 0.8333, 0.4393], ["Si", 0.0, 0.3333, 0.4393], ["C", 1.0, 0.5, 0.4255], ["C", 0.1667, 0.8333, 0.4255], ["C", 0.0, 0.0, 0.4255], ["C", 0.1667, 0.3333, 0.4255], ["C", 0.3333, 0.6667, 0.4255], ["C", 0.3333, 0.1667, 0.4255], ["C", 0.5, 0.5, 0.4255], ["C", 0.6667, 0.8333, 0.4255], ["C", 0.5, 1.0, 0.4255], ["C", 0.6667, 0.3333, 0.4255], ["C", 0.8333, 0.6667, 0.4255], ["C", 0.8333, 0.1667, 0.4255], ["Si", 1.0, 0.5, 0.3836], ["Si", 0.1667, 0.8333, 0.3836], ["Si", 0.0, 0.0, 0.3836], ["Si", 0.1667, 0.3333, 0.3836], ["Si", 0.3333, 0.6667, 0.3836], ["Si", 0.3333, 0.1667, 0.3836], ["Si", 0.5, 0.5, 0.3836], ["Si", 0.6667, 0.8333, 0.3836], ["Si", 0.5, 1.0, 0.3836], ["Si", 0.6667, 0.3333, 0.3836], ["Si", 0.8333, 0.6667, 0.3836], ["Si", 0.8333, 0.1667, 0.3836], ["C", 0.1667, 0.6667, 0.3697], ["C", 0.3333, 0.0, 0.3697], ["C", 0.1667, 0.1667, 0.3697], ["C", 0.3333, 0.5, 0.3697], ["C", 0.5, 0.8333, 0.3697], ["C", 0.5, 0.3333, 0.3697], ["C", 0.6667, 0.6667, 0.3697], ["C", 0.8333, 0.0, 0.3697], ["C", 0.6667, 0.1667, 0.3697], ["C", 0.8333, 0.5, 0.3697], ["C", 0.0, 0.8333, 0.3697], ["C", 0.0, 0.3333, 0.3697], ["H", 0.1667, 0.6667, 0.346], ["H", 0.3333, 0.0, 0.346], ["H", 0.1667, 0.1667, 0.346], ["H", 0.3333, 0.5, 0.346], ["H", 0.5, 0.8333, 0.346], ["H", 0.5, 0.3333, 0.346], ["H", 0.6667, 0.6667, 0.346], ["H", 0.8333, 0.0, 0.346], ["H", 0.6667, 0.1667, 0.346], ["H", 0.8333, 0.5, 0.346], ["H", 0.0, 0.8333, 0.346], ["H", 0.0, 0.3333, 0.346], ["Si", 0.9985, 0.5001, 0.001], ["Si", 0.1645, 0.8358, 0.9991], ["Si", 0.9979, 0.0032, 0.9998], ["Si", 0.1671, 0.335, 0.9999], ["Si", 0.3335, 0.6671, 0.9988], ["Si", 0.3319, 0.1658, 0.9995], ["Si", 0.499, 0.5016, 0.9986], ["Si", 0.6648, 0.8331, 0.9988], ["Si", 0.4947, 0.9983, 0.9993], ["Si", 0.6663, 0.3354, 0.0004], ["Si", 0.8322, 0.6674, 0.0005], ["Si", 0.8326, 0.1681, 0.9991], ["C", 0.1662, 0.669, 0.0128], ["C", 0.3305, 0.9994, 0.0142], ["C", 0.1657, 0.1663, 0.0137], ["C", 0.3327, 0.5006, 0.0139], ["C", 0.4993, 0.8348, 0.0136], ["C", 0.4983, 0.3338, 0.013], ["C", 0.6667, 0.6673, 0.0138], ["C", 0.8315, 0.0006, 0.0134], ["C", 0.6642, 0.1663, 0.0127], ["C", 0.8324, 0.5017, 0.0147], ["C", 0.9983, 0.8357, 0.0132], ["C", 0.999, 0.3342, 0.0142], ["Si", 0.1672, 0.6674, 0.0551], ["Si", 0.3328, 0.9996, 0.0556], ["Si", 0.1665, 0.1665, 0.0555], ["Si", 0.3334, 0.5002, 0.0553], ["Si", 0.5, 0.8336, 0.0552], ["Si", 0.4994, 0.3335, 0.0552], ["Si", 0.6664, 0.6667, 0.0554], ["Si", 0.8329, 0.9999, 0.0553], ["Si", 0.6662, 0.1663, 0.0552], ["Si", 0.833, 0.5003, 0.056], ["Si", 0.9998, 0.834, 0.0555], ["Si", 0.9999, 0.3335, 0.0556], ["C", 0.1667, 0.5, 0.0695], ["C", 0.3333, 0.8333, 0.0695], ["C", 0.1667, 1.0, 0.0695], ["C", 0.3333, 0.3333, 0.0695], ["C", 0.5, 0.6667, 0.0695], ["C", 0.5, 0.1667, 0.0695], ["C", 0.6667, 0.5, 0.0695], ["C", 0.8333, 0.8333, 0.0695], ["C", 0.6667, 1.0, 0.0695], ["C", 0.8333, 0.3333, 0.0695], ["C", 0.0, 0.6667, 0.0695], ["C", 0.0, 0.1667, 0.0695], ["Si", 0.1667, 0.5, 0.1115], ["Si", 0.3333, 0.8333, 0.1115], ["Si", 0.1667, 1.0, 0.1115], ["Si", 0.3333, 0.3333, 0.1115], ["Si", 0.5, 0.6667, 0.1115], ["Si", 0.5, 0.1667, 0.1115], ["Si", 0.6667, 0.5, 0.1115], ["Si", 0.8333, 0.8333, 0.1115], ["Si", 0.6667, 1.0, 0.1115], ["Si", 0.8333, 0.3333, 0.1115], ["Si", 0.0, 0.6667, 0.1115], ["Si", 0.0, 0.1667, 0.1115], ["C", 0.1667, 0.6667, 0.1254], ["C", 0.3333, 0.0, 0.1254], ["C", 0.1667, 0.1667, 0.1254], ["C", 0.3333, 0.5, 0.1254], ["C", 0.5, 0.8333, 0.1254], ["C", 0.5, 0.3333, 0.1254], ["C", 0.6667, 0.6667, 0.1254], ["C", 0.8333, 0.0, 0.1254], ["C", 0.6667, 0.1667, 0.1254], ["C", 0.8333, 0.5, 0.1254], ["C", 0.0, 0.8333, 0.1254], ["C", 0.0, 0.3333, 0.1254], ["Si", 0.1667, 0.6667, 0.1672], ["Si", 0.3333, 0.0, 0.1672], ["Si", 0.1667, 0.1667, 0.1672], ["Si", 0.3333, 0.5, 0.1672], ["Si", 0.5, 0.8333, 0.1672], ["Si", 0.5, 0.3333, 0.1672], ["Si", 0.6667, 0.6667, 0.1672], ["Si", 0.8333, 0.0, 0.1672], ["Si", 0.6667, 0.1667, 0.1672], ["Si", 0.8333, 0.5, 0.1672], ["Si", 0.0, 0.8333, 0.1672], ["Si", 0.0, 0.3333, 0.1672], ["C", 1.0, 0.5, 0.181], ["C", 0.1667, 0.8333, 0.181], ["C", 0.0, 0.0, 0.181], ["C", 0.1667, 0.3333, 0.181], ["C", 0.3333, 0.6667, 0.181], ["C", 0.3333, 0.1667, 0.181], ["C", 0.5, 0.5, 0.181], ["C", 0.6667, 0.8333, 0.181], ["C", 0.5, 1.0, 0.181], ["C", 0.6667, 0.3333, 0.181], ["C", 0.8333, 0.6667, 0.181], ["C", 0.8333, 0.1667, 0.181], ["Si", 1.0, 0.5, 0.2229], ["Si", 0.1667, 0.8333, 0.2229], ["Si", 0.0, 0.0, 0.2229], ["Si", 0.1667, 0.3333, 0.2229], ["Si", 0.3333, 0.6667, 0.2229], ["Si", 0.3333, 0.1667, 0.2229], ["Si", 0.5, 0.5, 0.2229], ["Si", 0.6667, 0.8333, 0.2229], ["Si", 0.5, 1.0, 0.2229], ["Si", 0.6667, 0.3333, 0.2229], ["Si", 0.8333, 0.6667, 0.2229], ["Si", 0.8333, 0.1667, 0.2229], ["C", 0.1667, 0.6667, 0.2369], ["C", 0.3333, 0.0, 0.2369], ["C", 0.1667, 0.1667, 0.2369], ["C", 0.3333, 0.5, 0.2369], ["C", 0.5, 0.8333, 0.2369], ["C", 0.5, 0.3333, 0.2369], ["C", 0.6667, 0.6667, 0.2369], ["C", 0.8333, 0.0, 0.2369], ["C", 0.6667, 0.1667, 0.2369], ["C", 0.8333, 0.5, 0.2369], ["C", 0.0, 0.8333, 0.2369], ["C", 0.0, 0.3333, 0.2369], ["H", 0.1667, 0.6667, 0.2606], ["H", 0.3333, 0.0, 0.2606], ["H", 0.1667, 0.1667, 0.2606], ["H", 0.3333, 0.5, 0.2606], ["H", 0.5, 0.8333, 0.2606], ["H", 0.5, 0.3333, 0.2606], ["H", 0.6667, 0.6667, 0.2606], ["H", 0.8333, 0.0, 0.2606], ["H", 0.6667, 0.1667, 0.2606], ["H", 0.8333, 0.5, 0.2606], ["H", 0.0, 0.8333, 0.2606], ["H", 0.0, 0.3333, 0.2606], ["O", 0.3471, 0.6682, 0.9634], ["O", 0.1636, 0.0955, 0.7347], ["Ta", 0.9704, 0.854, 0.9317], ["Al", 0.167, 0.0091, 0.6562], ["O", 0.6132, 0.094, 0.8048], ["O", 0.3636, 0.324, 0.6935], ["Ta", 0.9251, 0.7686, 0.8125], ["O", 0.4146, 0.538, 0.8428], ["Ta", 0.8545, 0.5308, 0.875], ["Al", 0.4852, 0.3086, 0.6651], ["Al", 0.9812, 0.1197, 0.8291], ["O", 0.67, 0.4611, 0.8558], ["Ta", 0.0609, 0.3818, 0.7389], ["O", 0.0135, 0.5055, 0.6434], ["O", 0.3718, 0.1064, 0.7868], ["O", 0.6543, 0.8177, 0.9632], ["O", 0.6846, 0.3554, 0.9642], ["O", 0.401, 0.2776, 0.8589], ["O", 0.158, 0.8513, 0.9625], ["O", 0.4951, 0.6697, 0.909], ["O", 0.4991, 0.2045, 0.6971], ["Ta", 0.8361, 0.4928, 0.9399], ["O", 0.4308, 0.6833, 0.7307], ["O", 0.4334, 0.9301, 0.7079], ["Al", 0.6554, 0.6551, 0.6593], ["Al", 0.8151, 0.6374, 0.7124], ["Al", 0.5836, 0.5465, 0.8369], ["O", 0.9357, 0.4487, 0.9081], ["O", 0.0188, 0.6877, 0.7926], ["O", 0.0207, 0.2446, 0.9098], ["O", 0.9155, 0.8315, 0.7167], ["O", 0.3331, 0.1722, 0.6417], ["O", 0.2527, 0.4097, 0.7402], ["Ta", 0.2044, 0.534, 0.6672], ["Ta", 0.4204, 0.9959, 0.872], ["Al", 0.3274, 0.8922, 0.6729], ["O", 0.3634, 0.5472, 0.686], ["O", 0.1558, 0.3187, 0.9645], ["O", 0.6538, 0.7175, 0.8594], ["Ta", 0.4368, 0.4995, 0.7209], ["O", 0.0365, 0.4, 0.695], ["Al", 0.0014, 0.1914, 0.9464], ["O", 0.6891, 0.4171, 0.9069], ["O", 0.6425, 0.798, 0.6438], ["O", 0.4936, 0.3919, 0.8067], ["O", 0.6407, 0.6053, 0.698], ["O", 0.4662, 0.9821, 0.645], ["O", 0.1463, 0.9675, 0.9154], ["Ta", 0.7956, 0.241, 0.7778], ["O", 0.5026, 0.5172, 0.9631], ["O", 0.9264, 0.4293, 0.8546], ["O", 0.8653, 0.3698, 0.741], ["Ta", 0.0496, 0.3827, 0.8811], ["O", 0.2387, 0.9966, 0.6892], ["O", 0.6185, 0.1323, 0.7506], ["O", 0.2967, 0.0039, 0.8435], ["O", 0.1764, 0.3718, 0.6419], ["O", 0.4821, 0.8643, 0.8551], ["O", 0.7922, 0.0288, 0.8546], ["O", 0.9618, 0.1774, 0.7436], ["Al", 0.6797, 0.9974, 0.8244], ["O", 0.8457, 0.1699, 0.9635], ["O", 0.2292, 0.7097, 0.6891], ["O", 0.5155, 0.4831, 0.6433], ["O", 0.1776, 0.8571, 0.6421], ["Ta", 0.5717, 0.7937, 0.7634], ["Al", 0.4979, 0.6671, 0.9477], ["O", 0.7396, 0.3774, 0.7896], ["O", 0.4696, 0.9962, 0.9631], ["O", 0.3217, 0.6741, 0.6391], ["O", 0.8393, 0.5109, 0.6912], ["Ta", 0.9652, 0.986, 0.7429], ["Ta", 0.3333, 0.1858, 0.8219], ["O", 0.0193, 0.0134, 0.6431], ["O", 0.4977, 0.3623, 0.7435], ["O", 0.3439, 0.8775, 0.9064], ["O", 0.1341, 0.6087, 0.7429], ["Al", 0.3108, 0.7548, 0.7272], ["O", 0.3308, 0.1506, 0.9633], ["O", 0.0605, 0.2768, 0.8509], ["O", 0.9443, 0.9319, 0.8378], ["O", 0.7441, 0.1897, 0.6944], ["O", 0.8484, 0.6691, 0.9629], ["O", 0.1573, 0.1635, 0.8134], ["O", 0.9831, 0.5003, 0.9647], ["O", 0.612, 0.8355, 0.8031], ["Al", 0.9681, 0.5538, 0.7643], ["O", 0.656, 0.3314, 0.6457], ["O", 0.8146, 0.5814, 0.75], ["O", 0.2311, 0.5572, 0.8802], ["O", 0.7394, 0.9184, 0.745], ["O", 0.5708, 0.6098, 0.7594], ["Al", 0.5789, 0.1085, 0.7118], ["O", 0.9417, 0.6985, 0.851], ["Ta", 0.3316, 0.0065, 0.9372], ["Al", 0.3194, 0.1576, 0.712], ["Al", 0.477, 0.0326, 0.7778], ["O", 0.5925, 0.1661, 0.8653], ["O", 0.815, 0.6724, 0.6437], ["Al", 0.8098, 0.8834, 0.8676], ["O", 0.8432, 0.2211, 0.6419], ["O", 0.4311, 0.1443, 0.9057], ["O", 0.417, 0.8548, 0.7642], ["O", 0.9903, 0.0083, 0.9618], ["O", 0.007, 0.4011, 0.7815], ["O", 0.8561, 0.1253, 0.8021], ["O", 0.9201, 0.6701, 0.9114], ["Al", 0.5484, 0.2988, 0.8812], ["Ta", 0.6278, 0.4637, 0.7738], ["O", 0.727, 0.6331, 0.8068], ["Ta", 0.4357, 0.6724, 0.871], ["Ta", 0.8443, 0.3545, 0.6725], ["O", 0.9585, 0.9056, 0.7795], ["O", 0.8652, 0.8914, 0.9046]]}, "structure_after_r2scan": {"lattice_angstrom": [[9.228, 5.328, 0.0], [-9.228, 5.328, 0.0], [0.0, 0.0, 45.181]], "sites_fractional": [["Si", 0.0029, 0.5003, 0.6064], ["Si", 0.1678, 0.8341, 0.6055], ["Si", 0.0002, 0.0016, 0.6074], ["Si", 0.1679, 0.3375, 0.6059], ["Si", 0.3359, 0.6687, 0.6034], ["Si", 0.3344, 0.1677, 0.6044], ["Si", 0.5021, 0.4963, 0.6061], ["Si", 0.6624, 0.8276, 0.6084], ["Si", 0.4942, 0.9953, 0.6091], ["Si", 0.6667, 0.3308, 0.6077], ["Si", 0.8329, 0.6679, 0.6079], ["Si", 0.8348, 0.1728, 0.6069], ["C", 0.1663, 0.6672, 0.592], ["C", 0.3334, 0.0005, 0.5921], ["C", 0.1669, 0.169, 0.5927], ["C", 0.3374, 0.5004, 0.5922], ["C", 0.5023, 0.8358, 0.5927], ["C", 0.5023, 0.3319, 0.5925], ["C", 0.6663, 0.6648, 0.5925], ["C", 0.8315, 0.0002, 0.5952], ["C", 0.6629, 0.1637, 0.594], ["C", 0.8338, 0.4993, 0.5944], ["C", 0.9994, 0.8333, 0.5931], ["C", 0.0017, 0.335, 0.5917], ["Si", 0.1658, 0.6666, 0.5504], ["Si", 0.3337, 1.0, 0.5506], ["Si", 0.1662, 0.1669, 0.5508], ["Si", 0.3345, 0.4999, 0.5505], ["Si", 0.5013, 0.8346, 0.551], ["Si", 0.5009, 0.3331, 0.5506], ["Si", 0.6664, 0.6663, 0.551], ["Si", 0.8327, 0.9998, 0.5519], ["Si", 0.6653, 0.1656, 0.5516], ["Si", 0.8332, 0.4996, 0.5515], ["Si", 0.9995, 0.8331, 0.5512], ["Si", 0.0002, 0.3336, 0.5506], ["C", 0.1667, 0.5, 0.537], ["C", 0.3333, 0.8333, 0.537], ["C", 0.1667, 1.0, 0.537], ["C", 0.3333, 0.3333, 0.537], ["C", 0.5, 0.6667, 0.537], ["C", 0.5, 0.1667, 0.537], ["C", 0.6667, 0.5, 0.537], ["C", 0.8333, 0.8333, 0.537], ["C", 0.6667, 1.0, 0.537], ["C", 0.8333, 0.3333, 0.537], ["C", 0.0, 0.6667, 0.537], ["C", 0.0, 0.1667, 0.537], ["Si", 0.1667, 0.5, 0.4951], ["Si", 0.3333, 0.8333, 0.4951], ["Si", 0.1667, 1.0, 0.4951], ["Si", 0.3333, 0.3333, 0.4951], ["Si", 0.5, 0.6667, 0.4951], ["Si", 0.5, 0.1667, 0.4951], ["Si", 0.6667, 0.5, 0.4951], ["Si", 0.8333, 0.8333, 0.4951], ["Si", 0.6667, 1.0, 0.4951], ["Si", 0.8333, 0.3333, 0.4951], ["Si", 0.0, 0.6667, 0.4951], ["Si", 0.0, 0.1667, 0.4951], ["C", 0.1667, 0.6667, 0.4811], ["C", 0.3333, 0.0, 0.4811], ["C", 0.1667, 0.1667, 0.4811], ["C", 0.3333, 0.5, 0.4811], ["C", 0.5, 0.8333, 0.4811], ["C", 0.5, 0.3333, 0.4811], ["C", 0.6667, 0.6667, 0.4811], ["C", 0.8333, 0.0, 0.4811], ["C", 0.6667, 0.1667, 0.4811], ["C", 0.8333, 0.5, 0.4811], ["C", 0.0, 0.8333, 0.4811], ["C", 0.0, 0.3333, 0.4811], ["Si", 0.1667, 0.6667, 0.4393], ["Si", 0.3333, 0.0, 0.4393], ["Si", 0.1667, 0.1667, 0.4393], ["Si", 0.3333, 0.5, 0.4393], ["Si", 0.5, 0.8333, 0.4393], ["Si", 0.5, 0.3333, 0.4393], ["Si", 0.6667, 0.6667, 0.4393], ["Si", 0.8333, 0.0, 0.4393], ["Si", 0.6667, 0.1667, 0.4393], ["Si", 0.8333, 0.5, 0.4393], ["Si", 0.0, 0.8333, 0.4393], ["Si", 0.0, 0.3333, 0.4393], ["C", 1.0, 0.5, 0.4255], ["C", 0.1667, 0.8333, 0.4255], ["C", 0.0, 0.0, 0.4255], ["C", 0.1667, 0.3333, 0.4255], ["C", 0.3333, 0.6667, 0.4255], ["C", 0.3333, 0.1667, 0.4255], ["C", 0.5, 0.5, 0.4255], ["C", 0.6667, 0.8333, 0.4255], ["C", 0.5, 1.0, 0.4255], ["C", 0.6667, 0.3333, 0.4255], ["C", 0.8333, 0.6667, 0.4255], ["C", 0.8333, 0.1667, 0.4255], ["Si", 1.0, 0.5, 0.3836], ["Si", 0.1667, 0.8333, 0.3836], ["Si", 0.0, 0.0, 0.3836], ["Si", 0.1667, 0.3333, 0.3836], ["Si", 0.3333, 0.6667, 0.3836], ["Si", 0.3333, 0.1667, 0.3836], ["Si", 0.5, 0.5, 0.3836], ["Si", 0.6667, 0.8333, 0.3836], ["Si", 0.5, 1.0, 0.3836], ["Si", 0.6667, 0.3333, 0.3836], ["Si", 0.8333, 0.6667, 0.3836], ["Si", 0.8333, 0.1667, 0.3836], ["C", 0.1667, 0.6667, 0.3697], ["C", 0.3333, 0.0, 0.3697], ["C", 0.1667, 0.1667, 0.3697], ["C", 0.3333, 0.5, 0.3697], ["C", 0.5, 0.8333, 0.3697], ["C", 0.5, 0.3333, 0.3697], ["C", 0.6667, 0.6667, 0.3697], ["C", 0.8333, 0.0, 0.3697], ["C", 0.6667, 0.1667, 0.3697], ["C", 0.8333, 0.5, 0.3697], ["C", 0.0, 0.8333, 0.3697], ["C", 0.0, 0.3333, 0.3697], ["H", 0.1667, 0.6667, 0.346], ["H", 0.3333, 0.0, 0.346], ["H", 0.1667, 0.1667, 0.346], ["H", 0.3333, 0.5, 0.346], ["H", 0.5, 0.8333, 0.346], ["H", 0.5, 0.3333, 0.346], ["H", 0.6667, 0.6667, 0.346], ["H", 0.8333, 0.0, 0.346], ["H", 0.6667, 0.1667, 0.346], ["H", 0.8333, 0.5, 0.346], ["H", 0.0, 0.8333, 0.346], ["H", 0.0, 0.3333, 0.346], ["Si", 0.9996, 0.4982, 0.0016], ["Si", 0.1651, 0.8337, 0.9998], ["Si", 0.9979, 0.0012, 0.0001], ["Si", 0.1671, 0.3333, 0.0001], ["Si", 0.3343, 0.6654, 0.999], ["Si", 0.3324, 0.1643, 0.9997], ["Si", 0.499, 0.4996, 0.999], ["Si", 0.6653, 0.8316, 0.999], ["Si", 0.4959, 0.9968, 1.0], ["Si", 0.6673, 0.3344, 0.0007], ["Si", 0.8326, 0.6657, 0.001], ["Si", 0.8332, 0.1665, 0.9994], ["C", 0.1671, 0.6674, 0.0128], ["C", 0.3312, 0.9982, 0.0143], ["C", 0.1663, 0.1649, 0.0136], ["C", 0.3327, 0.4989, 0.014], ["C", 0.4999, 0.8334, 0.0137], ["C", 0.4989, 0.3323, 0.0129], ["C", 0.667, 0.6657, 0.0138], ["C", 0.8317, 0.999, 0.0134], ["C", 0.665, 0.1653, 0.0127], ["C", 0.8334, 0.5005, 0.0148], ["C", 0.9988, 0.8342, 0.0132], ["C", 0.9994, 0.3327, 0.0144], ["Si", 0.1674, 0.667, 0.0553], ["Si", 0.3328, 0.9994, 0.0558], ["Si", 0.1666, 0.1661, 0.0555], ["Si", 0.3332, 0.4998, 0.0554], ["Si", 0.5001, 0.8333, 0.0553], ["Si", 0.4994, 0.3332, 0.0553], ["Si", 0.6666, 0.6664, 0.0555], ["Si", 0.8328, 0.9995, 0.0554], ["Si", 0.6663, 0.1661, 0.0553], ["Si", 0.833, 0.5001, 0.0562], ["Si", 0.9997, 0.8338, 0.0556], ["Si", 1.0, 0.3332, 0.0558], ["C", 0.1667, 0.5, 0.0695], ["C", 0.3333, 0.8333, 0.0695], ["C", 0.1667, 1.0, 0.0695], ["C", 0.3333, 0.3333, 0.0695], ["C", 0.5, 0.6667, 0.0695], ["C", 0.5, 0.1667, 0.0695], ["C", 0.6667, 0.5, 0.0695], ["C", 0.8333, 0.8333, 0.0695], ["C", 0.6667, 1.0, 0.0695], ["C", 0.8333, 0.3333, 0.0695], ["C", 0.0, 0.6667, 0.0695], ["C", 0.0, 0.1667, 0.0695], ["Si", 0.1667, 0.5, 0.1115], ["Si", 0.3333, 0.8333, 0.1115], ["Si", 0.1667, 1.0, 0.1115], ["Si", 0.3333, 0.3333, 0.1115], ["Si", 0.5, 0.6667, 0.1115], ["Si", 0.5, 0.1667, 0.1115], ["Si", 0.6667, 0.5, 0.1115], ["Si", 0.8333, 0.8333, 0.1115], ["Si", 0.6667, 1.0, 0.1115], ["Si", 0.8333, 0.3333, 0.1115], ["Si", 0.0, 0.6667, 0.1115], ["Si", 0.0, 0.1667, 0.1115], ["C", 0.1667, 0.6667, 0.1254], ["C", 0.3333, 0.0, 0.1254], ["C", 0.1667, 0.1667, 0.1254], ["C", 0.3333, 0.5, 0.1254], ["C", 0.5, 0.8333, 0.1254], ["C", 0.5, 0.3333, 0.1254], ["C", 0.6667, 0.6667, 0.1254], ["C", 0.8333, 0.0, 0.1254], ["C", 0.6667, 0.1667, 0.1254], ["C", 0.8333, 0.5, 0.1254], ["C", 0.0, 0.8333, 0.1254], ["C", 0.0, 0.3333, 0.1254], ["Si", 0.1667, 0.6667, 0.1672], ["Si", 0.3333, 0.0, 0.1672], ["Si", 0.1667, 0.1667, 0.1672], ["Si", 0.3333, 0.5, 0.1672], ["Si", 0.5, 0.8333, 0.1672], ["Si", 0.5, 0.3333, 0.1672], ["Si", 0.6667, 0.6667, 0.1672], ["Si", 0.8333, 0.0, 0.1672], ["Si", 0.6667, 0.1667, 0.1672], ["Si", 0.8333, 0.5, 0.1672], ["Si", 0.0, 0.8333, 0.1672], ["Si", 0.0, 0.3333, 0.1672], ["C", 1.0, 0.5, 0.181], ["C", 0.1667, 0.8333, 0.181], ["C", 0.0, 0.0, 0.181], ["C", 0.1667, 0.3333, 0.181], ["C", 0.3333, 0.6667, 0.181], ["C", 0.3333, 0.1667, 0.181], ["C", 0.5, 0.5, 0.181], ["C", 0.6667, 0.8333, 0.181], ["C", 0.5, 1.0, 0.181], ["C", 0.6667, 0.3333, 0.181], ["C", 0.8333, 0.6667, 0.181], ["C", 0.8333, 0.1667, 0.181], ["Si", 1.0, 0.5, 0.2229], ["Si", 0.1667, 0.8333, 0.2229], ["Si", 0.0, 0.0, 0.2229], ["Si", 0.1667, 0.3333, 0.2229], ["Si", 0.3333, 0.6667, 0.2229], ["Si", 0.3333, 0.1667, 0.2229], ["Si", 0.5, 0.5, 0.2229], ["Si", 0.6667, 0.8333, 0.2229], ["Si", 0.5, 1.0, 0.2229], ["Si", 0.6667, 0.3333, 0.2229], ["Si", 0.8333, 0.6667, 0.2229], ["Si", 0.8333, 0.1667, 0.2229], ["C", 0.1667, 0.6667, 0.2369], ["C", 0.3333, 0.0, 0.2369], ["C", 0.1667, 0.1667, 0.2369], ["C", 0.3333, 0.5, 0.2369], ["C", 0.5, 0.8333, 0.2369], ["C", 0.5, 0.3333, 0.2369], ["C", 0.6667, 0.6667, 0.2369], ["C", 0.8333, 0.0, 0.2369], ["C", 0.6667, 0.1667, 0.2369], ["C", 0.8333, 0.5, 0.2369], ["C", 0.0, 0.8333, 0.2369], ["C", 0.0, 0.3333, 0.2369], ["H", 0.1667, 0.6667, 0.2606], ["H", 0.3333, 0.0, 0.2606], ["H", 0.1667, 0.1667, 0.2606], ["H", 0.3333, 0.5, 0.2606], ["H", 0.5, 0.8333, 0.2606], ["H", 0.5, 0.3333, 0.2606], ["H", 0.6667, 0.6667, 0.2606], ["H", 0.8333, 0.0, 0.2606], ["H", 0.6667, 0.1667, 0.2606], ["H", 0.8333, 0.5, 0.2606], ["H", 0.0, 0.8333, 0.2606], ["H", 0.0, 0.3333, 0.2606], ["O", 0.349, 0.6662, 0.9635], ["O", 0.1782, 0.0813, 0.7363], ["Ta", 0.9711, 0.8512, 0.9317], ["Al", 0.1706, 0.0058, 0.656], ["O", 0.6206, 0.0759, 0.8053], ["O", 0.369, 0.317, 0.6942], ["Ta", 0.9355, 0.7619, 0.8125], ["O", 0.4212, 0.5247, 0.8449], ["Ta", 0.86, 0.5242, 0.8755], ["Al", 0.4892, 0.3049, 0.6648], ["Al", 0.9815, 0.1116, 0.8276], ["O", 0.6734, 0.4567, 0.8569], ["Ta", 0.0658, 0.3715, 0.7381], ["O", 0.0143, 0.5014, 0.6435], ["O", 0.384, 0.1005, 0.7881], ["O", 0.6557, 0.8152, 0.9632], ["O", 0.6877, 0.355, 0.9644], ["O", 0.4049, 0.2656, 0.8593], ["O", 0.1597, 0.8475, 0.9628], ["O", 0.4999, 0.6599, 0.9094], ["O", 0.5079, 0.2008, 0.6969], ["Ta", 0.8416, 0.4909, 0.9407], ["O", 0.4438, 0.6821, 0.7295], ["O", 0.4368, 0.927, 0.7081], ["Al", 0.659, 0.6523, 0.6593], ["Al", 0.8176, 0.628, 0.7122], ["Al", 0.5931, 0.5443, 0.8368], ["O", 0.9491, 0.4543, 0.9083], ["O", 0.0252, 0.6768, 0.7927], ["O", 0.0201, 0.2378, 0.9102], ["O", 0.9235, 0.8215, 0.7165], ["O", 0.336, 0.1699, 0.6418], ["O", 0.2623, 0.4068, 0.7423], ["Ta", 0.2045, 0.5281, 0.6666], ["Ta", 0.4167, 0.9905, 0.8728], ["Al", 0.331, 0.8883, 0.6726], ["O", 0.3554, 0.5318, 0.6871], ["O", 0.1547, 0.3161, 0.9647], ["O", 0.6599, 0.7159, 0.8591], ["Ta", 0.4391, 0.4913, 0.7212], ["O", 0.0384, 0.3942, 0.6947], ["Al", 0.0013, 0.1869, 0.947], ["O", 0.6979, 0.4034, 0.9069], ["O", 0.6441, 0.7944, 0.6439], ["O", 0.5014, 0.389, 0.8071], ["O", 0.6441, 0.5996, 0.698], ["O", 0.469, 0.9789, 0.6448], ["O", 0.1476, 0.962, 0.9154], ["Ta", 0.8008, 0.232, 0.7787], ["O", 0.5032, 0.5137, 0.9635], ["O", 0.9254, 0.4164, 0.8551], ["O", 0.8684, 0.3546, 0.7412], ["Ta", 0.0523, 0.374, 0.881], ["O", 0.2451, 0.994, 0.6887], ["O", 0.6248, 0.1233, 0.751], ["O", 0.2942, 0.9927, 0.8435], ["O", 0.1767, 0.3668, 0.6417], ["O", 0.4873, 0.8588, 0.8553], ["O", 0.7948, 0.0199, 0.8517], ["O", 0.9833, 0.1694, 0.7384], ["Al", 0.644, 0.9583, 0.829], ["O", 0.8463, 0.1677, 0.9637], ["O", 0.2348, 0.7064, 0.6888], ["O", 0.518, 0.4804, 0.6434], ["O", 0.1794, 0.8529, 0.6421], ["Ta", 0.579, 0.7856, 0.7633], ["Al", 0.4993, 0.6636, 0.9483], ["O", 0.7424, 0.3673, 0.791], ["O", 0.4712, 0.9923, 0.9635], ["O", 0.3255, 0.6685, 0.6392], ["O", 0.8383, 0.4998, 0.6915], ["Ta", 0.9777, 0.9773, 0.7425], ["Ta", 0.3396, 0.1814, 0.822], ["O", 0.0222, 0.0095, 0.6432], ["O", 0.504, 0.3544, 0.7438], ["O", 0.3431, 0.8699, 0.9067], ["O", 0.1423, 0.6026, 0.7419], ["Al", 0.3185, 0.7492, 0.7266], ["O", 0.3313, 0.1464, 0.9633], ["O", 0.0597, 0.2643, 0.8511], ["O", 0.9522, 0.9262, 0.8373], ["O", 0.7494, 0.1817, 0.6944], ["O", 0.8506, 0.6662, 0.9631], ["O", 0.1641, 0.1588, 0.8136], ["O", 0.9872, 0.498, 0.9651], ["O", 0.6058, 0.8152, 0.8037], ["Al", 0.9793, 0.5465, 0.764], ["O", 0.6587, 0.3272, 0.6456], ["O", 0.8208, 0.5698, 0.7499], ["O", 0.2354, 0.5495, 0.8798], ["O", 0.7512, 0.9119, 0.7465], ["O", 0.5768, 0.6012, 0.7592], ["Al", 0.5854, 0.1032, 0.712], ["O", 0.948, 0.6912, 0.8511], ["Ta", 0.3322, 0.0003, 0.9383], ["Al", 0.3294, 0.151, 0.7122], ["Al", 0.4848, 0.0225, 0.7781], ["O", 0.5928, 0.1552, 0.8649], ["O", 0.8178, 0.6698, 0.6437], ["Al", 0.8186, 0.8804, 0.8667], ["O", 0.8441, 0.2145, 0.6417], ["O", 0.4337, 0.1358, 0.9058], ["O", 0.4224, 0.8456, 0.764], ["O", 0.9905, 0.0051, 0.9617], ["O", 0.0163, 0.398, 0.7804], ["O", 0.8817, 0.1304, 0.7978], ["O", 0.9184, 0.6657, 0.9115], ["Al", 0.555, 0.291, 0.8814], ["Ta", 0.6348, 0.4554, 0.774], ["O", 0.7366, 0.6278, 0.807], ["Ta", 0.4397, 0.6622, 0.8718], ["Ta", 0.8445, 0.3457, 0.6721], ["O", 0.9683, 0.8975, 0.7793], ["O", 0.8695, 0.8905, 0.904]]}, "definitions": "The barrier for holes is the channel's valence edge less the insulator's, and that for electrons is the insulator's conduction edge less the channel's. By our own rule, the glass's valence edge passes over one filled level for every 20 anions, which in oxides usually puts it 0.2 to 0.7 eV under the highest, and with nitrogen can put it further. Its conduction edge passes over up to as many empty levels that are spread over fewer than ten atoms.", "run_times": ["r²SCAN and HSE06 on the channel's crystal (8 atoms): 8 s on 16 vCPUs (Intel Xeon).", "melt, quench and vibrations of the glass with PET-MAD, 6 runs (108 atoms): 1,697 to 1,790 s each on 4 vCPUs (AMD EPYC).", "r²SCAN relaxation of the glass in the DFT code, 6 runs (108 atoms): 125 to 575 s each on 16 vCPUs (AMD EPYC).", "levels of the glass in the DFT code, once with HSE06 and twice with dielectric-dependent PBE0, 6 runs (108 atoms): 189 to 618 s each on 16 vCPUs (AMD EPYC, Intel Xeon).", "melt and quench of the insulator on the channel with PET-MAD, 10 runs (282 atoms): 605 to 2,704 s each on 16 vCPUs (AMD EPYC, Intel Xeon).", "r²SCAN relaxation of the stack in the DFT code, 10 runs (378 atoms): 206 to 705 s each on 16 vCPUs (AMD EPYC, Intel Xeon)."]}